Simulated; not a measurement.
{"formula": "K3Ce2ThSe6", "space_group": "C2/m", "property": "altermagnetism and spin splitting", "method": {"name": "r²SCAN+rVV10", "program": "dft", "known_error": "Its classing of a given order agreed with a second analysis for all 137 antiferromagnets in our tests, so it is as sure as the calculated order and structure."}, "notes": ["These values belong to the calculated collinear order, which may well not be the real one, and another order would have others.", "The values leave out spin–orbit coupling.", "The remaining notes are on the crystal's structure and ground state.", "r²SCAN leaves the 4f electron of trivalent Ce at the Fermi level, which can make an insulator a metal. A partly filled 4f shell has several states in r²SCAN, and a calculation can end in one that is up to 0.1 eV per atom above the lowest.", "r²SCAN+rVV10 can give a metal moments that are too large, or that the real one lacks, and can choose the wrong order."], "caution": "The crystal's structure or ground state is in some doubt; see the notes after the results.", "values": {"is_altermagnet": false, "largest_spin_moment_within_a_sphere_μB": 1.15}, "structure": {"cell": {"a": 7.509, "b": 12.999, "c": 7.975, "beta": 108.3}, "sites": [["K", "2a", 0, 0, 0], ["K", "4g", 0, 0.3309, 0], ["Ce", "4h", 0, 0.1662, 0.5], ["Th", "2d", 0, 0.5, 0.5], ["Se", "4i", 0.2474, 0, 0.7172], ["Se", "8j", 0.2348, 0.3371, 0.7165]], "relaxed_in": "r²SCAN+rVV10", "starting_structure": "a calculated one from the Alexandria database"}, "ground_state": {"method": "r²SCAN+rVV10", "program": "dft", "energy_above_hull_meV_per_atom": 18, "magnetic_order": "antiferromagnetic", "kind_of_order_is_decided_in_this_method": false}, "notes_on_the_results": {"notes": ["In the calculated order, spins are parallel out to 7.51 Å, and opposed in all of the Ce–Ce pairs at 7.98 Å and in none at 8.67 Å. The real crystal's pattern can be another.", "It isn't an altermagnet, since a translation takes one spin's atoms to the other's, which makes the two spins' bands the same at every k-point. None of the orders that were searched is one.", "The remaining notes are on the crystal's structure and ground state.", "The magnetic order is undecided, since the lowest states are too close to rank with confidence.", "The ground state's Fermi level lies about 0.3 eV above a gap of about 0.5 eV, with 2 electrons between them for every 24 atoms."]}}